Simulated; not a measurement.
{"formula": "ScZn4Ga2", "space_group": "Cmmm", "property": "electric field gradients and quadrupole couplings", "method": {"name": "r²SCAN", "program": "dft", "known_error": "In our tests on 74 crystals, 83 quadrupole couplings of various elements lay typically 10% from the measured ones, and within 25% four times in five, though small ones can be far off."}, "notes": ["The gradients are for atoms at rest. Vzz is the tensor's principal value of largest size. A coupling is the size of eQVzz/h, for the isotope's tabulated quadrupole moment Q (Stone, IAEA, INDC(NDS)-0833, 2021). A site's number counts its element's sites in the structure's order."], "caution": "Some of these results are doubtful; see the notes after them.", "structure": {"cell": {"a": 3.948, "b": 14.682, "c": 3.885}, "sites": [["Sc", "2a", 0, 0, 0], ["Zn", "4i", 0, 0.3102, 0], ["Zn", "4j", 0, 0.1846, 0.5], ["Ga", "4j", 0, 0.4196, 0.5]], "relaxed_in": "r²SCAN", "starting_structure": "a calculated one from the Alexandria database"}, "values": {"sites": {"Sc": {"Vzz_1e21_V_per_m2": 2.12, "asymmetry": 0.12, "isotope": "45Sc", "quadrupole_coupling_size_MHz": 11.3, "highest_NQR_line_MHz": 2.42}, "Zn1": {"Vzz_1e21_V_per_m2": 1.79, "asymmetry": 0.69, "isotope": "67Zn", "quadrupole_coupling_size_MHz": 5.29, "highest_NQR_line_MHz": 1.47}, "Zn2": {"Vzz_1e21_V_per_m2": 1.49, "asymmetry": 0.5, "isotope": "67Zn", "quadrupole_coupling_size_MHz": 4.4, "highest_NQR_line_MHz": 1.26}, "Ga": {"Vzz_1e21_V_per_m2": -0.81, "asymmetry": 0.99, "isotope": "69Ga", "quadrupole_coupling_size_MHz": 3.34, "highest_NQR_line_MHz": 1.92}}}, "ground_state": {"method": "r²SCAN", "program": "dft", "energy_above_hull_meV_per_atom": 64, "magnetic_order": "none"}, "notes_on_the_results": {"notes": ["At Ga, a coarser mesh of k-points changes the gradient by 8%.", "By Löwdin's projections, Ga's p orbital along the axis of Vzz holds 1.09 electrons, and the two across it 1.05 each on average. These counts move charge from anions to cations, so they compare only between sites with like neighbours, and to about 0.03 electron. In our tests an imbalance of under 0.2 electron followed the gradient poorly.", "At Sc, Zn1 and Zn2, a coarser mesh of k-points may change the gradient by up to a quarter, or by 0.04 × 10²¹ V/m² where it is small.", "Where the asymmetry is near 1, Vzz's sign and axis say little."]}, "run_times": {"this_property": ["r²SCAN single point with electric field gradients, 2 runs (7 atoms): 17 s (1,728 k-points) and 24 s (3,528 k-points) on 16 vCPUs (AMD EPYC).", "r²SCAN single point (7 atoms, 800 k-points): 24 s on 4 vCPUs (AMD EPYC).", "Together these used 13 vCPU-minutes."]}}